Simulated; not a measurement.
{"formula": "Sr2Ag3Zn5", "space_group": "Ibam", "property": "electric field gradients and quadrupole couplings", "method": {"name": "r²SCAN", "program": "dft", "known_error": "In our tests on 74 crystals, 83 quadrupole couplings of various elements lay typically 10% from the measured ones, and within 25% four times in five, though small ones can be far off."}, "notes": ["The gradients are for atoms at rest. Vzz is the tensor's principal value of largest size. A coupling is the size of eQVzz/h, for the isotope's tabulated quadrupole moment Q (Stone, IAEA, INDC(NDS)-0833, 2021). A site's number counts its element's sites in the structure's order."], "caution": "Some of these results are doubtful; see the notes after them.", "structure": {"cell": {"a": 10.62, "b": 12.822, "c": 6.24}, "sites": [["Sr", "8j", 0.2329, 0.3728, 0], ["Ag", "4a", 0, 0, 0.25], ["Ag", "8j", 0.1071, 0.639, 0], ["Zn", "4b", 0.5, 0, 0.25], ["Zn", "8g", 0, 0.2172, 0.25], ["Zn", "8j", 0.1471, 0.1181, 0]], "relaxed_in": "r²SCAN", "starting_structure": "a calculated one from the Alexandria database"}, "values": {"sites": {"Sr": {"Vzz_1e21_V_per_m2": -1.05, "asymmetry": 0.74, "isotope": "87Sr", "quadrupole_coupling_size_MHz": 7.76, "highest_NQR_line_MHz": 1.23}, "Ag1": {"Vzz_1e21_V_per_m2": -4.28, "asymmetry": 0.48}, "Ag2": {"Vzz_1e21_V_per_m2": -3.49, "asymmetry": 0.78}, "Zn1": {"Vzz_1e21_V_per_m2": 2.63, "asymmetry": 0.22, "Vzz_axis": "along a", "isotope": "67Zn", "quadrupole_coupling_size_MHz": 7.75, "highest_NQR_line_MHz": 2.3}, "Zn2": {"Vzz_1e21_V_per_m2": 1.96, "asymmetry": 0.73, "Vzz_axis": "at 85° to its shortest bond (to Zn)", "isotope": "67Zn", "quadrupole_coupling_size_MHz": 5.77, "highest_NQR_line_MHz": 1.6}, "Zn3": {"Vzz_1e21_V_per_m2": 3.13, "asymmetry": 0.17, "Vzz_axis": "at 57° to its shortest bond (to Zn)", "isotope": "67Zn", "quadrupole_coupling_size_MHz": 9.22, "highest_NQR_line_MHz": 2.75}}}, "ground_state": {"method": "r²SCAN", "program": "dft", "energy_above_hull_meV_per_atom": 42, "magnetic_order": "none"}, "notes_on_the_results": {"notes": ["At Zn2, a coarser mesh of k-points changes the gradient by 6%.", "At Sr, Ag1 and Ag2, a coarser mesh of k-points may change the gradient by up to a quarter, or by 0.04 × 10²¹ V/m² where it is small."]}, "run_times": {"this_property": ["r²SCAN single point with electric field gradients, 2 runs (20 atoms): 26 s (256 k-points) and 40 s (540 k-points) on 16 vCPUs (Intel Xeon)."]}}